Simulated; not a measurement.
{"material": "amorphous SiO₂/largely crystalline HfO₂ with an oxide layer of 75% Ga and 25% Ba", "family": "dipole layers between amorphous silica and largely crystalline hafnia", "design": {"dopant": "Ga", "codopant": "Ba", "share": 25}, "added_cations_1e14_per_cm2": {"Ba": 1.81, "Ga": 5.44}, "method": "Learned potentials made this structure. NEP89 quenched the two films, and PET-MAD relaxed them, and then, with every mass set to 25 u, melted the middle of the stack at 5000 K, held it at 3200 K for 4.5 ps, cooled it to 1400 K in 9 ps and then to 100 K, and relaxed it. r²SCAN at 500 eV (PAW, Γ point, dipole correction) then relaxed it for up to 12 steps, towards 0.12 eV/Å. Atoms tagged 0 stayed where the potentials put them, and those tagged 2 moved as one body. The undoped stacks' and crystalline oxides' values were calculated beforehand in the DFT code, with the same PAW files. A threshold shift is the vacuum step of a blank, which is the same stack with a layer of HfO₂, less this stack's.", "check_against_measurements": "This method missed its check: for six elements, differences between mean shifts were 0.32 V off, where 0.25 was allowed and predicting no change gives 0.44. That supports a large change's direction, and not its size. The other quantities are unchecked. No measured shift was compared for Ba. No measured shift was compared for Ga.", "limits": "There is no silicon channel, gate metal or fixed charge, and the layer was put at the interface by hand. The potentials have no explicit long-range electrostatics. PET-MAD's energies favour large dipoles more than r²SCAN's do, so it probably exaggerates differences between layers. The slab's free faces can set its gap. The melt's height is fixed by an assumed volume for each oxide, which the added thickness mostly repeats.", "note": "This is one small glass. Its step scatters from glass to glass by 0.6 to 1.2 V, depending on the layer, so only the mean of many is a prediction. A state's shares are as the DFT code divides it among the atoms, and another division would give other shares.", "zero_of_the_shifts": "The blank only adds HfO₂ to HfO₂, which should shift nothing, yet its vacuum step lies 0.26 ± 0.05 V from that of the stack with no layer, for an unknown cause. So the zero of these shifts is unsure by about that much, and those from the blank were mostly more negative than the measured ones.", "threshold_shift_of_all_cells_V": {"mean": -0.39, "standard_error": 0.079, "cells": 128, "mean_from_the_stack_with_no_layer": -0.126}, "r2SCAN": {"vacuum_step_hafnia_less_silica_eV": -1.317, "slab_gap_eV": 3.745, "highest_filled_state_shares": {"Si": 0.04, "O": 0.93, "Hf": 0.0, "Ga": 0.0, "Ba": 0.02}, "lowest_empty_state_shares": {"Si": 0.0, "O": 0.45, "Hf": 0.53, "Ga": 0.01, "Ba": 0.0}, "threshold_shift_V": -0.223, "largest_force_left_eV_per_angstrom": 0.932, "dopants": {"Ba": {"effective_coordination_number": 5.12, "oxygen_bond_angstrom": 2.729, "share_of_its_oxygens_on_Si": 0.64, "share_of_its_oxygens_on_Hf": 0.36}, "Ga": {"effective_coordination_number": 4.05, "oxygen_bond_angstrom": 1.873, "share_of_its_oxygens_on_Si": 0.39, "share_of_its_oxygens_on_Hf": 0.5}}, "Si_O_Si_bridges": 43, "oxygens_on_one_Si": 10, "O_O_bonds": 0}, "structure_from_the_learned_potentials": {"cell_angstrom": [10.5, 10.5, 29.0], "elements": "Si O Si O O O O Si Si Si O Si Si O O O O O Si O O O Si Si O O Si O O Si Si O Si O O O O O Si O O Si O O O O O Si Si O O O O Si Si O O O O O O Si Si O O O O Si O Si O O O Hf Hf O Hf Hf O Hf Hf O O O O O O O O O Hf Hf Hf O O O O O O O Hf Hf Hf Hf O O O O Hf O O O Hf O O Hf O O O O O Hf O O O O O Hf O O O O Hf O Hf Hf Hf Hf O O O O O Hf O O O Ga O Ba Ga Ga O O Ga O O Ga O O Ba O Ga", "tags": "1111100100001101100111010101011000010011100001010010110000011100101110112221112112112111112221111212111212121111121222121121221211121111121112211111111111111111111", "positions_angstrom": [[6.35, 7.104, 9.532], [9.692, 7.103, 14.769], [0.904, 3.721, 10.453], [3.387, 0.153, 11.655], [7.362, 0.523, 9.887], [4.228, 0.771, 6.002], [3.615, 0.023, 8.357], [10.059, 6.18, 10.089], [8.544, 1.323, 6.118], [1.654, 8.799, 6.623], [7.317, 7.693, 6.1], [6.32, 3.353, 6.155], [6.181, 6.486, 12.508], [7.293, 3.204, 10.035], [10.498, 6.438, 8.544], [6.37, 6.291, 10.92], [8.763, 5.268, 10.426], [3.289, 8.769, 6.454], [4.272, 9.977, 6.972], [6.664, 8.605, 10.073], [0.884, 9.423, 11.679], [7.606, 7.11, 13.072], [1.027, 1.058, 5.834], [5.906, 2.952, 9.231], [3.034, 5.487, 8.019], [5.028, 1.789, 9.99], [7.544, 6.204, 6.742], [9.845, 7.633, 10.743], [8.376, 9.32, 7.983], [4.693, 1.097, 11.436], [8.489, 3.743, 10.998], [3.107, 3.1, 7.129], [0.102, 6.146, 6.964], [7.594, 2.522, 5.57], [7.888, 10.376, 5.703], [9.954, 3.025, 10.76], [9.104, 5.886, 6.435], [1.35, 9.315, 8.164], [1.752, 0.385, 11.572], [9.814, 10.252, 9.782], [0.745, 5.348, 10.864], [2.081, 4.222, 7.664], [1.308, 1.248, 7.439], [0.946, 4.78, 6.656], [2.177, 1.953, 5.056], [2.18, 3.13, 11.16], [8.712, 1.345, 7.763], [7.07, 9.879, 11.006], [7.343, 9.203, 6.703], [6.665, 4.953, 6.162], [5.0, 7.458, 13.108], [1.139, 9.95, 5.576], [5.908, 0.071, 11.887], [4.055, 5.618, 9.283], [8.544, 0.18, 8.887], [5.803, 9.532, 7.094], [6.145, 2.661, 7.633], [0.892, 7.412, 6.314], [7.179, 6.339, 8.321], [8.164, 3.48, 12.576], [1.179, 3.682, 8.873], [9.902, 9.22, 11.024], [2.012, 0.276, 8.551], [4.918, 3.121, 5.318], [3.509, 5.637, 10.818], [10.025, 1.533, 5.474], [1.644, 0.814, 9.996], [8.187, 7.625, 14.497], [5.02, 4.306, 9.291], [3.613, 2.255, 5.828], [4.823, 7.018, 8.992], [8.473, 9.566, 11.814], [2.151, 9.63, 22.096], [9.157, 7.959, 23.226], [0.418, 5.522, 21.617], [0.498, 6.053, 19.65], [9.169, 2.684, 21.123], [6.979, 9.256, 16.658], [9.166, 4.533, 22.123], [4.316, 10.463, 19.117], [5.546, 7.347, 19.353], [7.407, 6.714, 23.354], [5.633, 1.579, 19.223], [7.584, 1.21, 20.795], [5.655, 1.567, 22.8], [3.086, 4.401, 13.519], [5.97, 9.176, 18.477], [6.887, 7.362, 15.521], [0.465, 2.939, 16.812], [4.01, 8.651, 20.021], [3.898, 0.231, 22.633], [7.399, 0.231, 22.644], [5.654, 7.967, 23.219], [3.876, 6.069, 19.594], [3.915, 3.541, 20.604], [0.224, 8.814, 19.737], [0.658, 7.493, 17.649], [3.909, 9.153, 23.936], [8.905, 0.071, 18.438], [9.157, 1.563, 22.816], [2.114, 7.778, 19.385], [2.478, 2.48, 17.111], [2.941, 9.292, 16.581], [3.918, 5.526, 21.616], [9.081, 5.392, 17.962], [2.156, 1.567, 22.798], [7.44, 6.62, 19.761], [2.146, 7.06, 21.419], [0.361, 0.179, 18.855], [3.737, 0.983, 20.784], [4.896, 9.016, 15.843], [7.092, 3.222, 17.53], [2.173, 2.576, 20.971], [5.668, 4.539, 22.113], [9.328, 2.604, 19.024], [0.396, 0.229, 22.643], [5.648, 7.059, 21.413], [3.907, 6.712, 23.356], [0.618, 10.322, 16.784], [0.403, 9.149, 23.944], [6.771, 0.768, 16.785], [7.631, 1.545, 18.628], [7.397, 9.152, 23.944], [3.35, 7.585, 17.66], [2.166, 4.537, 22.114], [0.408, 6.708, 23.363], [7.384, 3.674, 20.547], [7.422, 5.523, 21.616], [0.459, 3.683, 20.501], [5.658, 2.729, 14.734], [1.83, 1.864, 18.971], [5.656, 9.632, 22.084], [3.866, 5.488, 17.396], [8.584, 8.196, 17.47], [0.111, 4.128, 18.374], [9.376, 7.271, 19.121], [5.678, 2.652, 21.045], [2.153, 7.962, 23.224], [2.315, 9.71, 18.617], [2.123, 4.507, 17.86], [0.299, 1.1, 20.818], [9.16, 7.056, 21.418], [9.151, 9.626, 22.098], [10.389, 8.478, 16.163], [4.518, 2.437, 12.378], [3.941, 6.111, 15.538], [5.873, 5.937, 17.74], [5.084, 7.376, 14.962], [7.822, 4.682, 15.316], [10.308, 1.887, 14.526], [7.45, 4.997, 17.076], [3.579, 4.073, 11.796], [1.125, 1.244, 12.714], [3.777, 0.653, 17.244], [3.85, 2.862, 14.16], [5.813, 5.013, 13.027], [8.398, 9.226, 15.02], [5.761, 2.377, 16.542], [2.627, 2.004, 15.174], [1.755, 8.528, 15.204], [2.15, 6.788, 13.167], [4.3, 3.444, 17.043], [6.948, 3.934, 13.931]]}, "structure_after_r2SCAN": {"cell_angstrom": [10.5, 10.5, 29.0], "elements": "Si O Si O O O O Si Si Si O Si Si O O O O O Si O O O Si Si O O Si O O Si Si O Si O O O O O Si O O Si O O O O O Si Si O O O O Si Si O O O O O O Si Si O O O O Si O Si O O O Hf Hf O Hf Hf O Hf Hf O O O O O O O O O Hf Hf Hf O O O O O O O Hf Hf Hf Hf O O O O Hf O O O Hf O O Hf O O O O O Hf O O O O O Hf O O O O Hf O Hf Hf Hf Hf O O O O O Hf O O O Ga O Ba Ga Ga O O Ga O O Ga O O Ba O Ga", "tags": "1111100100001101100111010101011000010011100001010010110000011100101110112221112112112111112221111212111212121111121222121121221211121111121112211111111111111111111", "positions_angstrom": [[6.375, 7.017, 9.61], [10.13, 6.768, 14.46], [0.869, 3.753, 10.458], [3.392, 0.297, 11.759], [7.318, 0.456, 9.853], [4.228, 0.771, 6.002], [3.615, 0.023, 8.357], [10.029, 6.223, 10.076], [8.544, 1.323, 6.118], [1.654, 8.799, 6.623], [7.317, 7.693, 6.1], [6.32, 3.353, 6.155], [6.451, 6.37, 12.549], [7.268, 3.174, 10.048], [10.498, 6.438, 8.544], [6.366, 6.115, 10.969], [8.73, 5.302, 10.332], [3.289, 8.769, 6.454], [4.272, 9.977, 6.972], [6.691, 8.5, 10.211], [0.939, 9.43, 11.627], [7.915, 7.056, 12.882], [1.027, 1.058, 5.834], [5.894, 2.94, 9.224], [3.034, 5.487, 8.019], [4.994, 1.808, 9.996], [7.544, 6.204, 6.742], [9.858, 7.685, 10.705], [8.376, 9.32, 7.983], [4.733, 1.196, 11.509], [8.525, 3.755, 10.875], [3.107, 3.1, 7.129], [0.102, 6.146, 6.964], [7.594, 2.522, 5.57], [7.888, 10.376, 5.703], [9.931, 3.032, 10.484], [9.104, 5.886, 6.435], [1.35, 9.315, 8.164], [1.744, 0.443, 11.613], [9.829, 10.307, 9.781], [0.686, 5.37, 10.862], [2.081, 4.222, 7.664], [1.308, 1.248, 7.439], [0.946, 4.78, 6.656], [2.177, 1.953, 5.056], [1.94, 3.185, 11.445], [8.712, 1.345, 7.763], [7.071, 9.867, 11.034], [7.343, 9.203, 6.703], [6.665, 4.953, 6.162], [5.228, 7.221, 13.238], [1.139, 9.95, 5.576], [5.922, 0.11, 11.907], [4.062, 5.574, 9.263], [8.544, 0.18, 8.887], [5.803, 9.532, 7.094], [6.145, 2.661, 7.633], [0.892, 7.412, 6.314], [7.179, 6.339, 8.321], [8.453, 3.534, 12.467], [1.386, 3.651, 8.965], [9.922, 9.271, 11.023], [2.012, 0.276, 8.551], [4.918, 3.121, 5.318], [3.437, 5.503, 10.752], [10.025, 1.533, 5.474], [1.696, 0.835, 10.011], [8.595, 7.275, 14.354], [5.064, 4.317, 9.217], [3.613, 2.255, 5.828], [4.833, 6.994, 9.097], [8.497, 9.603, 11.812], [2.837, 8.918, 22.108], [9.843, 7.246, 23.238], [1.104, 4.81, 21.63], [1.199, 5.408, 19.647], [9.832, 1.953, 21.131], [7.385, 8.589, 16.631], [9.853, 3.82, 22.136], [4.905, 9.799, 19.061], [6.287, 6.693, 19.398], [8.094, 6.002, 23.366], [6.284, 0.871, 19.243], [8.262, 0.474, 20.785], [6.341, 0.854, 22.813], [3.226, 4.649, 13.489], [6.593, 8.565, 18.529], [7.344, 6.82, 15.363], [1.091, 2.329, 16.759], [4.652, 7.951, 19.971], [4.584, -0.481, 22.645], [8.085, -0.482, 22.657], [6.341, 7.255, 23.232], [4.677, 5.349, 19.643], [4.594, 2.825, 20.63], [0.796, 8.154, 19.71], [1.005, 6.902, 17.513], [4.596, 8.441, 23.948], [9.506, -0.627, 18.233], [9.844, 0.85, 22.828], [2.702, 7.136, 19.485], [3.107, 1.809, 17.018], [3.292, 8.537, 16.659], [4.604, 4.813, 21.628], [9.78, 4.658, 18.023], [2.843, 0.854, 22.81], [8.127, 5.901, 19.788], [2.832, 6.348, 21.432], [0.938, -0.438, 18.841], [4.394, 0.256, 20.787], [5.286, 8.156, 16.018], [7.815, 2.556, 17.445], [2.846, 1.858, 20.969], [6.354, 3.827, 22.125], [10.029, 1.78, 19.04], [1.083, -0.484, 22.656], [6.334, 6.347, 21.426], [4.593, 6.0, 23.369], [1.336, 9.621, 16.842], [1.089, 8.436, 23.957], [7.166, 0.142, 16.743], [8.25, 0.85, 18.559], [8.083, 8.439, 23.957], [3.666, 6.708, 17.679], [2.853, 3.824, 22.127], [1.094, 5.996, 23.375], [8.063, 2.951, 20.538], [8.109, 4.811, 21.628], [1.112, 2.978, 20.54], [6.188, 2.616, 14.725], [2.417, 1.242, 18.966], [6.343, 8.919, 22.096], [4.512, 4.706, 17.656], [8.979, 7.46, 17.418], [0.79, 3.361, 18.41], [10.017, 6.598, 19.025], [6.356, 1.934, 21.054], [2.84, 7.25, 23.237], [2.893, 9.042, 18.729], [2.791, 3.758, 17.997], [0.984, 0.377, 20.844], [9.846, 6.343, 21.43], [9.837, 8.914, 22.111], [10.771, 8.0, 16.104], [4.65, 2.61, 12.366], [4.772, 5.021, 15.682], [6.56, 5.31, 17.784], [5.484, 6.579, 15.004], [8.554, 4.276, 15.351], [11.355, 3.112, 14.183], [8.148, 4.38, 17.144], [3.472, 4.012, 11.843], [1.032, 1.185, 12.765], [4.198, -0.065, 17.164], [4.458, 3.478, 14.345], [6.283, 4.995, 13.399], [8.789, 8.766, 15.056], [6.419, 1.851, 16.412], [3.302, 2.285, 15.115], [2.188, 7.898, 15.158], [2.386, 7.152, 12.721], [4.991, 2.701, 17.268], [7.519, 3.756, 14.012]]}, "run_times": ["melt and quench of 2 cells with the learned potential PET-MAD, 64 runs (163 atoms): 2,168 to 7,586 s each on 4 vCPUs (AMD EPYC, Intel Xeon).", "r²SCAN relaxation, 128 runs (163 atoms): 116 to 710 s each on 16 vCPUs (AMD EPYC, Intel Xeon).", "HSE06 single point, 4 runs (163 atoms): 454 to 679 s each on 16 vCPUs (AMD EPYC)."]}